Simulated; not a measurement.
{"formula": "Sc6Ir5Al", "space_group": "Immm", "property": "relaxed structure and formation energy", "method": {"name": "r²SCAN", "program": "our DFT code", "known_error": "On alloys and other crystals with few anions or none in our tests, it missed measured formation enthalpies by 0.05 eV per atom and volumes by 1.5% on average. Its competing phases and elements may have used any of our builds. Put on one zero, their energies agreed within 0.13 meV per atom in nine of ten, but about one magnetic run in fifty ended in another state."}, "notes": ["A learned potential took the relaxation's first steps, and DFT finished it. No distortion of lower symmetry was looked for, except any that an order of spins or orbitals brings, so the crystal may be unstable against one.", "The values with spin–orbit coupling rest on a further run, with no atom moved. All the others leave it out. In our tests on six compounds, our DFT code and VASP differed by 0.01 eV per atom on average in the coupling's effect on the formation energy.", "The hull is built from a list of measured and predicted phases of these elements, in the same method. Most of those were relaxed by a learned potential and then loosely by DFT, which in a few left the potential's cell as it was.", "In our tests the cohesive energies of 22 transition metals missed by 0.4 eV per atom on average, and a compound carries its elements' errors in proportion.", "The states at the Fermi level are averaged over about 0.1 eV.", "A label such as Sc1 counts that element's sites, in the structure's order.", "The formation energy is relative to hcp Sc (ferromagnetic in r²SCAN, unlike the real metal; the moments lower that metal by about 40 meV per Sc atom), fcc Ir and fcc Al.", "Our list of phases has no other structure of this formula, so none was compared."], "structure": {"cell": {"a": 4.575, "b": 6.453, "c": 13.756}, "sites": [["Sc", "4g", 0, 0.2419, 0], ["Sc", "8l", 0, 0.2541, 0.3303], ["Ir", "2b", 0, 0.5, 0.5], ["Ir", "4i", 0, 0, 0.1673], ["Ir", "4j", 0.5, 0, 0.3375], ["Al", "2c", 0.5, 0.5, 0]], "relaxed_in": "r²SCAN", "before_relaxation": {"source": "a calculated one from the Alexandria database", "space_group": "Immm", "cell": {"a": 4.5, "b": 6.74, "c": 13.594}, "sites": [["Sc", "4g", 0, 0.2397, 0], ["Sc", "8l", 0, 0.2552, 0.3302], ["Ir", "2b", 0, 0.5, 0.5], ["Ir", "4i", 0, 0, 0.169], ["Ir", "4j", 0.5, 0, 0.3399], ["Al", "2c", 0.5, 0.5, 0]]}}, "values": {"formation_energy_eV_per_atom": -1.018, "energy_above_hull_meV_per_atom": 29, "cohesive_energy_eV_per_atom": 6.3, "band_gap_eV": 0.0, "states_at_fermi_level_per_eV_per_atom": 0.13, "unenhanced_sommerfeld_coefficient_mJ_per_K2_per_mol_of_atoms": 0.31, "density_g_per_cm3": 10.28, "volume_Å3_per_atom": 16.92, "magnetic_order": "none", "formation_energy_with_spin_orbit_eV_per_atom": -1.005, "band_gap_with_spin_orbit_eV": 0.0, "states_at_fermi_level_with_spin_orbit_per_eV_per_atom": 0.12, "dimensions_of_bonding": 3, "is_polar": false, "nearest_neighbours_Å": {"Sc–Ir": 2.77, "Sc–Al": 2.83}, "neighbours": {"Sc1": "6 Ir (2 at 2.77, 2 at 2.78 and 2 at 2.79 Å), 2 Al at 2.83 Å and 6 Sc (1 at 3.12, 4 at 3.27 and 1 at 3.33 Å)", "Sc2": "7 Ir (3 at 2.78, 1 at 2.80 and 3 at 2.82 Å), 1 Al at 2.85 Å and 6 Sc at 3.17 to 3.28 Å", "Ir1": "8 Sc (4 at 2.77 and 4 at 2.82 Å), 2 Al at 3.23 Å and 4 Ir at 3.24 Å", "Ir2": "8 Sc at 2.78 Å and 6 Ir (2 at 3.23, 2 at 3.24 and 2 at 3.27 Å)", "Ir3": "8 Sc (2 at 2.79, 2 at 2.80 and 4 at 2.82 Å), 2 Al at 3.20 Å and 4 Ir (2 at 3.23 and 2 at 3.27 Å)", "Al": "8 Sc (4 at 2.83 and 4 at 2.85 Å) and 6 Ir (4 at 3.20 and 2 at 3.23 Å)"}, "lowest_mixture_of_other_formulas": [{"formula": "ScIr", "space_group": "Pm-3m", "share_of_atoms": 0.633, "formation_energy_eV_per_atom": -1.122, "structure_is_from": "the Materials Project"}, {"formula": "Sc6Ir5Al7", "space_group": "P6_3/mcm", "share_of_atoms": 0.214, "formation_energy_eV_per_atom": -1.045, "structure_is_from": "OQMD"}, {"formula": "Sc11Ir4", "space_group": "Fm-3m", "share_of_atoms": 0.153, "formation_energy_eV_per_atom": -0.746, "structure_is_from": "the Materials Project"}], "energy_above_that_mixture_meV_per_atom": 29}, "notes_on_the_results": {"notes": ["The relaxed crystal is itself among the listed phases, one from Alexandria.", "No lower state came from starting with parallel spins.", "It has no gap, as the valence and conduction bands overlap, by at least 0.28 eV.", "With spin–orbit coupling it has no gap, as the valence and conduction bands overlap by at least 0.15 eV. Without it there is none, as they overlap by at least 0.28 eV. The two overlaps come from different k-points, so a change in them needn't all be the coupling's."]}, "run_times": {"relaxation_and_ground_state": ["The learned potential PET-MAD, first guess at the structure, which DFT may not use (12 atoms): 11 s on 4 vCPUs (AMD EPYC).", "Our DFT code, r²SCAN single point, 4 runs (12 atoms): from 13 s (160 k-points, light settings) to 22 s (48 k-points, spin-polarised) on 4 vCPUs (AMD EPYC), summing to 74 s.", "Our DFT code, r²SCAN single point (12 atoms, 480 k-points): 11 s on 16 vCPUs (AMD EPYC).", "Our DFT code, r²SCAN relaxation (12 atoms, 192 k-points, 5 steps): 11 s on 16 vCPUs (AMD EPYC).", "Our DFT code, r²SCAN single point with band energies, 2 runs (12 atoms, 240 k-points): 16 s (bands at 193 k-points) and 29 s (bands at 599 k-points) on 16 vCPUs (AMD EPYC).", "Our DFT code, r²SCAN single point with band energies, 2 runs (12 atoms, 240 k-points): 16 s (bands at 39 k-points) and 19 s (bands at 13 k-points) on 4 vCPUs (AMD EPYC).", "Our DFT code, r²SCAN single point with density of states (12 atoms, 135 k-points, 1,080-point k-mesh for the density of states): 9 s on 16 vCPUs (AMD EPYC).", "Our DFT code, r²SCAN+SOC single point with density of states (12 atoms, 135 k-points, 1,080-point k-mesh for the density of states): 42 s on 16 vCPUs (AMD EPYC).", "Our DFT code, r²SCAN+SOC single point with band energies (12 atoms, 135 k-points, bands at 12 k-points): 16 s on 16 vCPUs (AMD EPYC).", "Together these used 44 vCPU-minutes."]}}